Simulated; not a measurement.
{"formula": "HfTiN2", "space_group": "P4/mmm", "property": "dilute substitutional solute", "of": {"solute": "O", "on_the_site_of": "N"}, "method": {"name": "r²SCAN supercell, relaxed in a fixed cell and corrected for its strain", "program": "dft", "known_error": "In pure non-magnetic metals, plain r²SCAN missed 22 measured heats of solution by 0.13 eV on average and up to 0.5, 32 changes of volume by 0.6 Å³ and up to 3.8, with transition metals' the worst, and 18 bindings with a vacancy by 0.07 eV and up to 0.2, and all three heats at saturation were 0.3 to 0.7 eV too high; no compound was checked."}, "notes": ["One atom of O took the place of one of N in a supercell of 68 atoms that repeats every 9.3 Å, and the atoms were relaxed in the fixed cell. Each of two unlike sites was calculated.", "No site between the atoms was calculated. Each relaxation kept its starting symmetry, so a lower form with less would have been missed. Zero-point motion and the entropy of vibrations are left out.", "An element's sites are numbered in the order in which the structure lists them.", "The values leave out spin–orbit coupling."], "structure": {"cell": {"a": 3.116, "c": 4.395}, "sites": [["Hf", "1a", 0, 0, 0], ["Ti", "1d", 0.5, 0.5, 0.5], ["N", "1b", 0, 0, 0.5], ["N", "1c", 0.5, 0.5, 0]], "relaxed_in": "r²SCAN", "starting_structure": "an ordered model of a disordered alloy, made by putting other elements into a structure from the Materials Project or the Crystallography Open Database and relaxing it with the learned potential PET-OMat"}, "values": {"replaces": "N", "site": ["N", "1b", 0, 0, 0.5], "heat_of_solution_from_its_element_eV": -4.59, "chemical_potential_of_the_replaced_atom_for_that_heat_from_its_element_eV": -2.92, "heat_of_solution_at_saturation_eV": 0.66, "change_of_volume_Å3_per_solute_atom": 1.3}, "ground_state": {"method": "r²SCAN", "program": "dft", "energy_above_hull_meV_per_atom": 46, "magnetic_order": "none"}, "notes_on_the_results": {"notes": ["Its heat of solution on N1 is −4.59 eV, counted from O₂ molecules, so dissolving it gives off heat. That is for the growth of the host that favours the solute most, with a chemical potential, counted from the element at 0 K, of −2.92 eV for N, in equilibrium with solid HfN from OQMD and solid Ti₆N₅ from Alexandria. It would be −4.15 eV on N2. At saturation the heat on N1 is 0.66 eV, with chemical potentials, counted from the elements at 0 K, of −5.24 eV for O and −2.92 eV for N, in equilibrium with solid HfN from OQMD, solid HfO₂ from the Materials Project and solid Ti₆N₅ from Alexandria. That heat depends on how stable solid HfN and solid Ti₆N₅ really are, for which only a predicted structure was used. The higher that is, the less dissolves there. The other elements' sites weren't calculated, and may be cheaper. The host lies 46 meV per atom above its competing phases, which set the chemical potentials. Its own atoms' are on average that much higher, and one element's may be several times that, which would shift the heats.", "Relaxing moves the nearest atoms: 2 Hf by 0.05 Å outwards on average; 4 Ti by 0.16 Å outwards on average. By the cell's stress and the host's bulk modulus, each atom of O would swell the crystal by 1.3 Å³, or 12% of a mean atom's volume. No moment was put on the solute.", "The remaining notes are on the crystal's structure and ground state.", "Another structure of this formula, one from Alexandria in space group I4_1/amd, lies 6 meV per atom below the crystal."]}, "run_times": {"this_property": ["Choice of a supercell: 3 s on 16 vCPUs (Intel Xeon).", "r²SCAN single point (4 atoms, 3,570 k-points): 54 s on 4 vCPUs (Intel Xeon 6975P-C).", "r²SCAN single point, 6 runs: from 20 s (4 atoms, 3,570 k-points) to 4.2 min (68 atoms, 210 k-points) on 16 vCPUs (AMD EPYC), summing to 13 min.", "r²SCAN relaxation in a fixed cell, 4 runs (68 atoms, 3×3×3 k-mesh): from 50 s (5 steps) to 75 s (8 steps) on 16 vCPUs (AMD EPYC), summing to 4.1 min.", "Together these used 4.6 vCPU-hours.", "Its runs, timed or not, include those on the perfect crystal, but not any shared ones behind its elements' energies and its competing phases."]}}